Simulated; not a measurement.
{"formula": "NiTi3Sn2(PO4)6", "space_group": "R3", "property": "electric field gradients and quadrupole couplings", "method": {"name": "r²SCAN+U (U = 2.4 eV on Ni and 1.4 eV on Ti)", "program": "our DFT code", "known_error": "In our tests on 74 crystals, none a known magnet or with a U, 83 quadrupole couplings lay typically 10% from the measured ones, but small ones can be far off, and in four salts with nearly degenerate d orbitals Fe's Mössbauer splittings were mostly 1.6 to 3 times too large."}, "notes": ["The gradients are for atoms at rest. Vzz is the tensor's principal value of largest size. A coupling is the size of eQVzz/h, for the isotope's tabulated quadrupole moment Q (Stone, IAEA, INDC(NDS)-0833, 2021). A site's number counts its element's sites in the structure's order.", "Spin–orbit coupling is left out, which can move the gradients at and beside Sn. In our tests it moved some heavy elements' by next to nothing, and Bi's in Bi₂Se₃ by over half.", "The gradient at Ni is less sure than the known error says. In our repeats of gradients over 0.3 × 10²¹ V/m² that passed our other checks, our DFT code's and VASP's sizes differed by over a quarter at 17 of 48 sites of Ni and 12 of 44 of Ir, against 4% of all others.", "The gradients are those of the magnetic state, whose order, uneven filling of the orbitals or slight distortion can give a site a gradient or an asymmetry that the structure's symmetry forbids. Where it makes a site's atoms differ, the largest is given. An NQR line leaves out the hyperfine field of that order, which would split it.", "The remaining notes are on the crystal's structure and ground state.", "In our tests on oxides of divalent Mn or Ni, the gap in r²SCAN with a U was mostly too narrow, by up to 1.8 eV.", "r²SCAN+U can choose the wrong magnetic order, or give one to a crystal that really has none."], "caution": "Some of these results are doubtful; see the notes after them.", "values": {"sites": {"Ni": {"Vzz_1e21_V_per_m2": 0.59, "asymmetry": 0.0, "isotope": "61Ni", "quadrupole_coupling_size_MHz": 2.33, "highest_NQR_line_MHz": 1.16}, "Ti1": {"Vzz_1e21_V_per_m2": -0.66, "asymmetry": 0.0, "Vzz_axis": "along c", "isotope": "49Ti", "quadrupole_coupling_size_MHz": 3.93, "highest_NQR_line_MHz": 0.842}, "Ti2": {"Vzz_1e21_V_per_m2": -0.31, "asymmetry": 0.0, "Vzz_axis": "along c", "isotope": "49Ti", "quadrupole_coupling_size_MHz": 1.82, "highest_NQR_line_MHz": 0.391}, "Ti3": {"Vzz_1e21_V_per_m2": 0.17, "asymmetry": 0.0, "Vzz_axis": "along c", "isotope": "49Ti", "quadrupole_coupling_size_MHz": 1.02, "highest_NQR_line_MHz": 0.218}, "Sn1": {"Vzz_1e21_V_per_m2": -21.3, "asymmetry": 0.0}, "Sn2": {"Vzz_1e21_V_per_m2": -24.7, "asymmetry": 0.0}, "P1": {"Vzz_1e21_V_per_m2": -3.14, "asymmetry": 0.81}, "P2": {"Vzz_1e21_V_per_m2": 1.63, "asymmetry": 0.45}, "O1": {"Vzz_1e21_V_per_m2": 9.63, "asymmetry": 0.14, "isotope": "17O", "quadrupole_coupling_size_MHz": 5.96, "highest_NQR_line_MHz": 1.78}, "O2": {"Vzz_1e21_V_per_m2": 9.54, "asymmetry": 0.15, "isotope": "17O", "quadrupole_coupling_size_MHz": 5.91, "highest_NQR_line_MHz": 1.76}, "O3": {"Vzz_1e21_V_per_m2": 8.9, "asymmetry": 0.76, "isotope": "17O", "quadrupole_coupling_size_MHz": 5.51, "highest_NQR_line_MHz": 1.51}, "O4": {"Vzz_1e21_V_per_m2": 8.74, "asymmetry": 0.33, "isotope": "17O", "quadrupole_coupling_size_MHz": 5.41, "highest_NQR_line_MHz": 1.59}, "O5": {"Vzz_1e21_V_per_m2": 9.53, "asymmetry": 0.21, "isotope": "17O", "quadrupole_coupling_size_MHz": 5.9, "highest_NQR_line_MHz": 1.75}, "O6": {"Vzz_1e21_V_per_m2": 9.28, "asymmetry": 0.07, "isotope": "17O", "quadrupole_coupling_size_MHz": 5.74, "highest_NQR_line_MHz": 1.72}, "O7": {"Vzz_1e21_V_per_m2": 9.34, "asymmetry": 0.21, "isotope": "17O", "quadrupole_coupling_size_MHz": 5.78, "highest_NQR_line_MHz": 1.72}, "O8": {"Vzz_1e21_V_per_m2": 9.32, "asymmetry": 0.65, "isotope": "17O", "quadrupole_coupling_size_MHz": 5.77, "highest_NQR_line_MHz": 1.62}}}, "structure": {"cell": {"a": 8.331, "c": 23.293}, "sites": [["Ni", "3a", 0, 0, 0.0078], ["Ti", "3a", 0, 0, 0.1949], ["Ti", "3a", 0, 0, 0.4967], ["Ti", "3a", 0, 0, 0.7035], ["Sn", "3a", 0, 0, 0.3338], ["Sn", "3a", 0, 0, 0.877], ["P", "9b", 0.0036, 0.29, 0.0984], ["P", "9b", 0.0523, 0.6715, 0.2675], ["O", "9b", -0.006, 0.8069, 0.5449], ["O", "9b", 0.0644, 0.213, 0.7492], ["O", "9b", -0.0112, 0.8181, 0.2607], ["O", "9b", 0.0887, 0.235, 0.051], ["O", "9b", 0.1788, 0.7281, 0.3195], ["O", "9b", 0.1619, 0.4619, 0.8211], ["O", "9b", 0.1345, 0.4921, 0.1155], ["O", "9b", 0.1883, 0.733, 0.6088]], "relaxed_in": "r²SCAN+U (U = 2.4 eV on Ni and 1.4 eV on Ti)", "starting_structure": "a calculated one from the Materials Project"}, "ground_state": {"method": "r²SCAN+U", "program": "our DFT code", "energy_above_hull_meV_per_atom": 4, "magnetic_order": "ferromagnetic", "kind_of_order_is_decided_in_this_method": false}, "notes_on_the_results": {"notes": ["Where the asymmetry is near 1, Vzz's sign and axis say little.", "The remaining notes are on the crystal's structure and ground state.", "The crystal's relaxation moved far from the starting structure.", "The lowest calculated mixture of competing phases rests on the fitted energy of Ni, with which that metal's compounds are usually off by 0.1 eV for each of its atoms, and seldom by over 0.3. Alloys and other metal-rich compounds of Ni are left out in r²SCAN+U, and one of them might lower the mixture.", "The magnetic order is undecided, since the lowest states are too close to rank with confidence. The spins lie 8.3 Å or more apart and hardly couple, so they would be paramagnetic at all but the lowest temperatures."]}, "run_times": {"this_property": ["Our DFT code, r²SCAN+U single point with electric field gradients (36 atoms, 128 k-points, spin-polarised): 95 s on 16 vCPUs (AMD EPYC)."]}}